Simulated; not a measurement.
{"formula": "V3IrPt2", "space_group": "P4/mmm", "property": "altermagnetism and spin splitting", "method": {"name": "r²SCAN", "program": "dft", "known_error": "Its classing of a given order agreed with a second analysis for all 137 antiferromagnets in our tests, so it is as sure as the calculated order and structure."}, "notes": ["In the calculated order, spins are opposed in all of the V1–V1 pairs at 2.72 Å and in all of the V2–V2 pairs at 2.72 Å. An element's sites are numbered as they come in the structure. The real crystal's pattern can be another.", "The values leave out spin–orbit coupling.", "The remaining notes are on the crystal's structure and ground state.", "r²SCAN can give a metal moments that are too large, or that the real one lacks, and can choose the wrong order."], "structure": {"cell": {"a": 2.718, "c": 11.405}, "sites": [["V", "1a", 0, 0, 0], ["V", "2g", 0, 0, 0.34], ["Ir", "1d", 0.5, 0.5, 0.5], ["Pt", "2h", 0.5, 0.5, 0.1678]], "relaxed_in": "r²SCAN", "starting_structure": "a calculated one from the Alexandria database"}, "values": {"is_altermagnet": false, "largest_spin_moment_within_a_sphere_μB": 1.01}, "ground_state": {"method": "r²SCAN", "program": "dft", "energy_above_hull_meV_per_atom": 41, "magnetic_order": "antiferromagnetic"}, "notes_on_the_results": {"notes": ["It isn't an altermagnet, since a translation takes one spin's atoms to the other's, which makes the two spins' bands the same at every k-point. None of the orders that were searched is one.", "The remaining notes are on the crystal's structure and ground state.", "Another structure of this formula, one from Alexandria in space group Imma, lies 9 meV per atom below the crystal."]}}